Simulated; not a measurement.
{"formula": "Rb3ScCl6", "space_group": "Fm-3m", "property": "electric field gradients and quadrupole couplings", "method": {"name": "r²SCAN+rVV10", "program": "dft", "known_error": "In our tests on 74 crystals, 83 quadrupole couplings of various elements lay typically 10% from the measured ones, and within 25% four times in five, though small ones can be far off."}, "notes": ["The gradients are for atoms at rest. Vzz is the tensor's principal value of largest size. A coupling is the size of eQVzz/h, for the isotope's tabulated quadrupole moment Q (Stone, IAEA, INDC(NDS)-0833, 2021). A site's number counts its element's sites in the structure's order.", "The remaining notes are on the crystal's structure and ground state.", "A real form can lie above another if it is made at high pressure or temperature. DFT can also misrank two forms, as r²SCAN puts rutile above anatase, and hcp Co above bcc.", "The gap of a halide in r²SCAN+rVV10 is typically 25 to 35% too narrow, by our tests."], "caution": "The crystal's structure or ground state is in some doubt; see the notes after the results.", "structure": {"cell": {"a": 10.97}, "sites": [["Rb", "4a", 0, 0, 0], ["Rb", "8c", 0.25, 0.25, 0.25], ["Sc", "4b", 0.5, 0.5, 0.5], ["Cl", "24e", 0.2748, 0, 0]], "relaxed_in": "r²SCAN+rVV10", "starting_structure": "a measured one from the Crystallography Open Database"}, "values": {"sites": {"Rb1": {"Vzz_1e21_V_per_m2": 0.0}, "Rb2": {"Vzz_1e21_V_per_m2": 0.0}, "Sc": {"Vzz_1e21_V_per_m2": 0.0}, "Cl": {"Vzz_1e21_V_per_m2": 3.53, "asymmetry": 0.0, "Vzz_axis": "along ⟨100⟩ (towards a neighbouring Sc)", "isotope": "35Cl", "quadrupole_coupling_size_MHz": 6.98, "highest_NQR_line_MHz": 3.49}}}, "ground_state": {"method": "r²SCAN+rVV10", "program": "dft", "energy_above_hull_meV_per_atom": 77, "magnetic_order": "none"}, "notes_on_the_results": {"notes": ["Among the atoms of Cl, Vzz lies along 3 different directions.", "By Löwdin's projections, Cl's p orbital along the axis of Vzz holds 1.82 electrons, and the two across it 1.92 each on average. These counts move charge from anions to cations, so they compare only between sites with like neighbours, and to about 0.03 electron. In our tests an imbalance of under 0.2 electron followed the gradient poorly.", "The remaining notes are on the crystal's structure and ground state.", "Its volume ends 8% larger than in the measured structure from which it began, which is beyond the usual error.", "The crystal lies 77 meV per atom above another structure of this formula, one built by analogy with a form of K₃ScCl₆, in space group P2_1/c."]}, "run_times": {"this_property": ["r²SCAN+rVV10 single point with electric field gradients (10 atoms, 5×5×5 k-mesh): 10 s on 4 vCPUs (AMD EPYC).", "r²SCAN+rVV10 single point (10 atoms, 5×5×5 k-mesh): 10 s on 4 vCPUs (AMD EPYC).", "Together these used 80 vCPU-seconds."]}}